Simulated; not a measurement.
{"subject": "Diffusion of one Na adatom on bare β-Si₃N₄(0001)", "series": ["Adatoms on bare β-Si₃N₄(0001), in which the adatom changes", "Na adatoms on bare faces of compounds and semiconductors, in which the substrate changes"], "substrate": "The cell has H₁₈N₆₀Si₄₅ and one adatom, in 13.16 × 13.16 Å at 120°, and is 22.8 Å high. The slab was cut from the bulk crystal, with five atomic planes. Its lowest layers are held at the bulk's places, and their cut bonds are capped with H. Its top was annealed with the learned potential PET-MAD-S 1.6, and r²SCAN+rVV10 then chose among several forms. Its lattice constants are r²SCAN+rVV10's. This is the cleaved face, whose threefold Si and twofold N atoms have states in the gap. The crystal's own narrow channels run straight through the slab, to its held back. So a structure in which the slab's atoms have moved far can count some of that gain as binding. The clean slab was relaxed in each semilocal method, also from one random shake, which found nothing lower by over 0.02 eV.", "method": {"r²SCAN+rVV10": "Plane-wave PAW in the DFT code, with a cutoff of 510 eV (the middle of a smooth one), 2 × 2 k-points centred on Γ, Gaussian smearing of 0.01 eV extrapolated to zero, and a dipole correction. Spin is collinear, with a free moment. Each site and saddle is converged to 0.03 eV/Å on DFT's own forces, and each saddle's DFT curvature along its path is negative or nearly zero, unless a doubt says otherwise. Forces had an SCF tolerance of 1e-6 eV an atom, which is looser than the default. Each energy had the default, and the program's search for lower electronic states.", "rev-vdW-DF2": "Converged in the same way in the same cell, with a cutoff of 510 eV. Its points began at r²SCAN+rVV10's, and it had no search of its own for other sites or paths.", "PBEsol": "Converged in the same way in the same cell, with a cutoff of 510 eV. Its points began at r²SCAN+rVV10's, and it had no search of its own for other sites or paths.", "HSE06+D3(BJ)": "Single points on r²SCAN+rVV10's structures, at 510 eV, with the search for lower electronic states. D3 has its published weights, under which its coefficients can jump along a path, so the barriers are HSE06's without it. Only each route's highest saddle was repeated.", "search": "The learned potential PET-MAD-S v1.6.0 and then PET-OMat-S v1.0.0, corrected to this case's 268 r²SCAN+rVV10 points, proposed the structures. From 17 unlike places it found 5 sites and traced 11 paths between sites. Exchange with the surface's atoms isn't covered. Every energy here is DFT's, but which sites a saddle joins, and the stability of each point in other directions, rest on that corrected potential. Further rounds let routes stop at minima beneath the surface that lie above the lowest site, but DFT converged no lower route, so the sites and routes are the earlier rounds'.", "left_out": "The energies have no zero-point or thermal part, and no spin–orbit coupling. The cell is neutral, and the surface has no defects but those named."}, "known_errors": ["Against 87 measured barriers on flat faces, mostly of metals, r²SCAN+rVV10's median error is 26% (0.08 eV), more often too high than too low, which misses our mark of 20%. Between cases that share an adatom or a substrate and differ by over 0.1 eV, it has the right order in 169 of 186 pairs, with a mean error of 47% of the mean difference. The measurements have errors too, and those of different laboratories sometimes differ severalfold. Only 9 of them aren't on metals (Ge(001), Si(001), TiO2(110), graphene), and there the median error is 31% (0.09 eV), or 26% in PBEsol.", "Against 26 measured adsorption energies of metal atoms, nearly all on metals, r²SCAN+rVV10's median error is 26% (0.53 eV; always guessing the measured median gives 15%), and it binds too strongly in 21. That misses our mark of 10%.", "A harder search from other starts, begun on another potential, was made for 19 random cases of this sort (4 slower ones, on the less symmetric faces above all, had not ended, and may do worse). It changed 1 of 18 barriers by over 0.03 eV (+0.12 eV), and 3 more had a value in only one of the searches. Rearranged structures are only met by chance, and it met one over 0.1 eV below the usual search's lowest in 4 of those cases. In one its lowest site was 0.1 eV (3%) lower.", "Thicker or wider slabs of this sort weren't tried with an adatom."], "meanings": "An adsorption energy is from the clean slab and the free atom, and is negative where the atom binds. A barrier for hopping is the highest saddle on the lowest route that was found from the adatom's lowest site to a copy of it, less that site's energy. A structure counts as rearranged, and not as a site, if an atom of the slab has left its place, or if the adatom lies over 2 Å below where it would touch the slab from above (by covalent radii).", "doubts": ["Some of these results are doubtful; see the notes after them."], "energies_eV": {"barrier for hopping, in the easiest direction": {"r²SCAN+rVV10": 0.771, "rev-vdW-DF2": 0.746, "PBEsol": 0.721, "HSE06": 0.705}, "adsorption energy": {"r²SCAN+rVV10": -3.058, "rev-vdW-DF2": -2.761, "PBEsol": -2.767, "HSE06+D3(BJ)": -3.016}}, "agreement_between_methods": ["The barrier for hopping spans 0.066 eV among these 4 methods, or 9% of their mean size.", "The adsorption energy spans 0.297 eV among these 4 methods, or 10% of their mean size.", "They agree on the sign of each energy that more than one of them gives."], "rates_per_second": {"about": "At 25, 100, 250 and 400 °C, for crossing one copy of that saddle from the site that its barrier counts from, by transition-state theory with no tunnelling or recrossing. Every method takes r²SCAN+rVV10's prefactors, which treat the adatom alone, on a held slab, as a quantum harmonic oscillator. The prefactors haven't been checked against measurements, and an error of 0.1 eV in a barrier changes a rate 49-fold at 25 °C and 5.6-fold at 400 °C.", "hopping, in the easiest direction": {"prefactor": "2.3e12, 2.3e12, 2.3e12, 2.3e12 (from vibrations of 2.5, 4.9 and 6.1 THz at the site, and 5.0 and 6.4 THz across the saddle)", "r²SCAN+rVV10": "2.2e-1, 9.0e1, 8.7e4, 3.9e6", "rev-vdW-DF2": "5.7e-1, 2.0e2, 1.5e5, 6.1e6", "PBEsol": "1.5e0, 4.3e2, 2.6e5, 9.3e6", "HSE06": "2.8e0, 7.0e2, 3.8e5, 1.2e7", "fastest_over_slowest": "13, 7.8, 4.3, 3.1"}}, "routes_in_r²SCAN+rVV10": {"barrier for hopping, in the easiest direction": "Routes of this height span the whole plane. On the corrected potential one of them has 4 moves, of 0.6, 4.1, 0.1 and 4.1 Å, and advances by (0.0, 7.6) Å. A move of under 0.3 Å is the surface's own rearrangement, such as a dimer's flip."}, "sites_and_saddles_in_r²SCAN+rVV10": {"lowest site": {"nearest_neighbours_A": "1 N at 2.47, 1 N at 2.48, 1 N at 2.54, 1 N at 2.88, 1 Si at 2.97, 1 Si at 3.05, 1 Si at 3.24", "height_over_the_clean_slab's_outermost_atom_A": 0.88, "most_displaced_atom_of_the_slab": "Si, by 0.38 Å", "adatom's_Bader_charge_e": 0.9, "adatom's_Hirshfeld_moment_muB": 0.05, "cell's_moment_muB": 1.0, "highest_filled_and_lowest_empty_level_at_the_sampled_k_points_from_the_vacuum_eV": {"r²SCAN+rVV10": [-4.53, -2.94], "HSE06+D3(BJ)": [-4.86, -2.63]}, "atoms_around_the_adatom_A": "Na 0.00 0.00 0.00; N -0.13 2.21 -1.11; N 1.61 -1.53 -1.09; N -0.30 -0.12 -2.52; N -2.43 -1.10 -1.07; Si 0.42 1.47 -2.55; Si 0.73 -1.53 -2.53; Si -2.02 -0.30 -2.52; Si 3.05 1.44 -1.06; N 2.12 1.25 -2.58; Si 3.22 -1.50 -1.34; N -0.36 -2.90 -2.60; N -2.68 1.31 -2.59; Si -0.83 3.64 -1.35; N 4.07 -0.11 -0.88"}, "saddle of the hop": {"energy_over_the_lowest_site_eV": 0.771, "nearest_neighbours_A": "1 N at 2.28, 1 Si at 2.84", "height_over_the_clean_slab's_outermost_atom_A": 1.64, "most_displaced_atom_of_the_slab": "Si, by 0.28 Å", "adatom's_Bader_charge_e": 0.88, "adatom's_Hirshfeld_moment_muB": 0.12, "cell's_moment_muB": 1.0, "highest_filled_and_lowest_empty_level_at_the_sampled_k_points_from_the_vacuum_eV": {"r²SCAN+rVV10": [-4.37, -2.53], "HSE06+D3(BJ)": [-4.74, -2.26]}, "adatom's_rough_share_of_the_motion_along_the_path": 0.98, "atoms_around_the_adatom_A": "Na 0.00 0.00 0.00; N -1.32 -0.07 -1.86; Si 1.87 -1.01 -1.88; Si -2.13 1.29 -2.17; N 2.82 0.33 -1.86; Si -0.82 -0.93 -3.27; N 0.89 -1.16 -3.34; N 0.40 3.61 -1.85; N 2.86 -2.52 -1.65"}, "other site 1": {"energy_over_the_lowest_site_eV": 0.384, "nearest_neighbours_A": "1 N at 2.47, 2 N at 2.51, 1 Si at 2.79, 1 Si at 3.10, 1 Si at 3.11", "height_over_the_clean_slab's_outermost_atom_A": 0.83, "most_displaced_atom_of_the_slab": "Si, by 0.32 Å", "adatom's_Bader_charge_e": 0.88, "adatom's_Hirshfeld_moment_muB": 0.06, "cell's_moment_muB": 1.0, "highest_filled_and_lowest_empty_level_at_the_sampled_k_points_from_the_vacuum_eV": {"r²SCAN+rVV10": [-4.67, -3.01]}, "atoms_around_the_adatom_A": "Na 0.00 0.00 0.00; N -0.28 2.21 -1.06; N -1.87 -1.30 -1.05; N 2.05 -0.99 -1.06; Si 1.39 2.19 -1.04; Si 1.39 -2.42 -1.37; Si -2.80 -0.02 -1.35; N 1.98 1.44 -2.54; Si 2.60 -0.16 -2.46; N 0.20 -2.51 -2.57; Si -1.19 2.39 -2.45; N -2.34 1.05 -2.57; Si -1.53 -2.21 -2.45"}}, "clean_surface": {"band_edges_on_a_Γ_centred_3x3_mesh_from_the_vacuum_eV": {"r²SCAN+rVV10": [-6.19, -3.34], "HSE06+D3(BJ)": [-6.75, -3.02]}, "the_same_at_the_k_points_of_the_adatom's_runs,_which_can_miss_the_edges": {"r²SCAN+rVV10": [-6.19, -3.35], "HSE06+D3(BJ)": [-6.75, -3.03]}}, "free_atom": {"moment_muB": {"r²SCAN+rVV10": 1.0, "rev-vdW-DF2": 1.0, "PBEsol": 1.0, "HSE06+D3(BJ)": 1.0}}, "notes_on_the_results": {"doubts": ["The search in r²SCAN+rVV10 ended with a site or path that DFT hadn't converged and that might change a barrier."]}, "run_times": ["r²SCAN+rVV10 relaxation of a clean slab (123 atoms): 97 s on 16 vCPUs (AMD EPYC).", "search for sites and paths on the learned potential PET-MAD-S v1.6.0 (124 atoms): 187 s on 16 vCPUs (AMD EPYC).", "r²SCAN+rVV10 single points that steer the search in the DFT code, 17 runs (124 atoms): 9 to 21 s each on one H100.", "search for sites and paths on the learned potential PET-OMat-S v1.0.0, corrected to the DFT points so far, 18 runs (124 atoms): 282 to 4,503 s each on 16 vCPUs (AMD EPYC, Intel Xeon).", "r²SCAN+rVV10 points that settle a minimum, and its search for lower states, in the DFT code, 11 runs (124 atoms): 33 to 145 s each on one H100.", "r²SCAN+rVV10 points that settle a saddle, and its search for lower states, in the DFT code, 16 runs (124 atoms): 29 to 233 s each on one H100.", "r²SCAN+rVV10 single point of a clean slab, with the search for lower states, in the DFT code (123 atoms): 93 s on 16 vCPUs (AMD EPYC).", "r²SCAN+rVV10 states of a free atom in the DFT code (1 atoms): 128 s on 8 vCPUs (Intel Xeon).", "r²SCAN+rVV10 single point of a clean slab, for its band edges, in the DFT code (123 atoms): 9 s on one H200.", "r²SCAN+rVV10 single points for the adatom's vibrations in the DFT code, 2 runs (124 atoms): 22 to 27 s each on one H100.", "rev-vdW-DF2 relaxation of a clean slab, 2 runs (123 atoms): 43 to 146 s each on 16 vCPUs (AMD EPYC).", "rev-vdW-DF2 single point of a clean slab, with the search for lower states, in the DFT code (123 atoms): 86 s on 16 vCPUs (AMD EPYC).", "rev-vdW-DF2 states of a free atom in the DFT code (1 atoms): 24 s on 8 vCPUs (AMD EPYC).", "rev-vdW-DF2 points that settle a minimum, and its search for lower states, in the DFT code (124 atoms): 42 s on one H100.", "rev-vdW-DF2 points that settle a saddle, and its search for lower states, in the DFT code (124 atoms): 70 s on one H100.", "PBEsol relaxation of a clean slab, 2 runs (123 atoms): 29 to 96 s each on 16 vCPUs (AMD EPYC).", "PBEsol single point of a clean slab, with the search for lower states, in the DFT code (123 atoms): 79 s on 16 vCPUs (AMD EPYC).", "PBEsol states of a free atom in the DFT code (1 atoms): 26 s on 8 vCPUs (Intel Xeon).", "PBEsol points that settle a minimum, and its search for lower states, in the DFT code (124 atoms): 40 s on one H100.", "PBEsol points that settle a saddle, and its search for lower states, in the DFT code (124 atoms): 55 s on one H100.", "HSE06+D3(BJ) single point of a clean slab, with the search for lower states, in the DFT code (123 atoms): 34 s on one H100.", "HSE06+D3(BJ) states of a free atom in the DFT code (1 atoms): 64 s on 8 vCPUs (Intel Xeon).", "HSE06+D3(BJ) single point of a clean slab, for its band edges, in the DFT code (123 atoms): 9 s on one H100.", "HSE06+D3(BJ) single points, with the search for lower states, in the DFT code (124 atoms): 68 s on one H100."]}